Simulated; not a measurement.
{"formula": "InGaP2", "space_group": "I-42d", "property": "point defect", "of": {"defect": "Si on Ga's site"}, "method": {"name": "HSE06 supercell at one k-point, with the atoms held where r²SCAN left them after a search in PBEsol, and corrected for its size", "program": "VASP 6.6.1, with our DFT code for the band gap and the permittivities, and pydefect 0.10.1 for the correction", "known_error": "Twenty donors' levels were 0.13 eV from measured ones on average, but the eight deeper than 0.1 eV were 0.3 off and the worst 1.2."}, "notes": ["Charges from +1 to −1 were calculated, in a supercell of 48 atoms whose images lie 10.6 Å apart. There, at one mean-value k-point, away from Γ, VASP relaxed eight defect structures with PBEsol, and then, with r²SCAN, the best at each charge that the defect held. A relaxation stops, often at its first step in the second functional, once it is predicted to gain under 4 meV more in the first or 8 meV in the second, and that gain is counted. One that runs out of steps may have up to 50 meV left. The size correction (after Kumagai and Oba) uses a static permittivity of 12.1 to 12.2 by axis.", "Only the nearest neighbours are listed, so longer bonds may be left out.", "A shallow level's depth isn't the hybrid's own, since the model takes its mass and permittivity from the study in r²SCAN.", "The remaining notes are on the crystal's structure and ground state.", "The gap in r²SCAN is typically 20 to 30% too narrow, by our tests."], "caution": "The crystal's structure or ground state is in some doubt; see the notes after the results.", "values": {"host_band_gap_eV": 1.97, "stable_charges": [1, 0], "transition_levels": [{"charges": "+1/0", "above_valence_band_eV": 1.95, "below_conduction_band_eV": 0.01, "kind": "shallow donor"}]}, "structure": {"cell": {"a": 5.69, "c": 11.279}, "sites": [["In", "4a", 0, 0, 0], ["Ga", "4b", 0, 0, 0.5], ["P", "8d", 0.2771, 0.25, 0.125]], "relaxed_in": "r²SCAN", "starting_structure": "a calculated one from the Alexandria database"}, "ground_state": {"method": "r²SCAN", "program": "our DFT code", "energy_above_hull_meV_per_atom": 12, "magnetic_order": "none"}, "notes_on_the_results": {"notes": ["VASP then ran HSE06 on two of the defect's structures and on the perfect cell, with the atoms held. Those are the states that were stable in r²SCAN or might become so, and the hybrid hasn't tested any other charge. The valence-band top is the perfect cell's highest level, moved by r²SCAN's step from its k-point to the true top, and the gap of 2.0 eV is HSE06's by our DFT code.", "As the Fermi level rises through the gap, the defect's charge goes from +1 to 0. (+1/0) is shallow: no deeper state of its electron was found, and a hydrogen-like model with a calculated band mass of 0.12 free-electron masses binds it by roughly 0.011 eV. No negative state was found to be stable in the gap.", "Counting from the valence-band top, the study from r²SCAN's energies, in the same gap, has (+1/0) shallow, about 0.011 eV from the conduction-band bottom by a hydrogen-like model.", "At a charge of +1, it has 4 P at 2.28 Å, where Ga had 4 P at 2.37 Å.", "The remaining notes are on the crystal's structure and ground state.", "Learned potentials relaxed some other structures of this formula and put them higher, and DFT didn't calculate them, so one may still be lower."]}, "run_times": {"this_property": ["Our DFT code, r²SCAN single point (8 atoms, 75 k-points): 7 s on 4 vCPUs (AMD EPYC).", "Our DFT code, HSE06 single point with band energies (8 atoms, 75 k-points, bands at 3 k-points): 41 s on 16 vCPUs (Intel Xeon).", "Our DFT code, r²SCAN single point with band energies (8 atoms, 5×5×5 k-mesh, bands at 4 k-points): 5 s on 4 vCPUs (AMD EPYC).", "Our DFT code, r²SCAN DFPT Γ-point phonons, permittivity and Born charges with their ground state (8 atoms, 75 k-points, 8×8×8 k-mesh for the density and further k-points of its own for the field's response): 34 s on 16 vCPUs (AMD EPYC).", "pydefect, finite-size charge corrections, 12 runs: 2 s each on 4 vCPUs (Intel Xeon), summing to 24 s.", "Its runs, timed or not, include those on the perfect crystal, and the semilocal search for the defect's structures."]}}